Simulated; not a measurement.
{"formula": "Pb2MnSbO8", "space_group": "C2/m", "property": "orbital make-up of the electronic states", "method": {"name": "r²SCAN, with Löwdin's projections of the states", "program": "our DFT code", "known_error": "In our tests on 61 crystals, our DFT code and VASP agreed within 0.05 eV on a centre and 1 point on a share nine times in ten, but another choice of orbitals often changes a share by 10 to 60% of itself, and typically moves a centre by 0.1 eV, or by 0.3 for an early metal's d and 0.7 for a metal's p."}, "notes": ["Our DFT code projects the states on free atoms' orbitals, made orthogonal by Löwdin's method, and our own script averages over energy, so counts and shares are approximate.", "A shell's centre is the mean energy of the middle 80% of its filled states, over all its element's atoms, and its marks are the means around their 10% and 90% points. Its count includes its share of the bonds, so a formally empty shell has one too.", "What a shell has below the lowest energy that is counted, as in the 2s bands of N, O and F, is left out, so its count can be short.", "Energies are from the Fermi level, and states are counted down to −12 eV, or −17 for Pb 6s and Sb 5s. A shell may have gaps between its marks, so its centre is a mean and needn't be a level. Weight in a distant band can pull a mark far out, and the centre too.", "Densities of states are of both spins, and are converged to about 5%, except beside narrow peaks and in dips. Those at the Fermi level are averaged over about 0.1 eV, so beside a steep edge they take in its tail.", "The rest of the states lies in shells that aren't named, such as most elements' outer s, or in no orbital, as between the atoms. Most metals' empty p shells aren't projected on, so their neighbours' counts and shares take in part of that weight.", "These states are calculated without spin–orbit coupling, which would split Pb 6p and Sb 5p.", "The remaining notes are on the crystal's structure and ground state.", "Without a U, r²SCAN can turn an insulating oxide or halide with moments into a metal.", "r²SCAN can give a metal moments that are too large, or that the real one lacks, and can choose the wrong order."], "caution": "The crystal's structure or ground state is in some doubt; see the notes after the results.", "structure": {"cell": {"a": 6.841, "b": 6.711, "c": 6.539, "beta": 92.5}, "sites": [["Pb", "4i", 0.4937, 0, 0.245], ["Mn", "2a", 0, 0, 0], ["Sb", "2c", 0, 0, 0.5], ["O", "4g", 0, 0.287, 0], ["O", "4h", 0, 0.2947, 0.5], ["O", "4i", 0.1727, 0, 0.2523], ["O", "4i", 0.1909, 0, 0.7342]], "relaxed_in": "r²SCAN", "starting_structure": "a calculated one from the Alexandria database"}, "values": {"filled_shells": {"Pb 6s": {"electrons_per_atom": 0.9, "centre_eV": -8.45, "lower_mark_eV": -9.7, "upper_mark_eV": -5.2}, "Pb 6p": {"electrons_per_atom": 0.9, "centre_eV": -4.99, "lower_mark_eV": -6.8, "upper_mark_eV": -2.9}, "Mn 3d": {"electrons_per_atom": 4.9, "centre_eV": -3.32, "lower_mark_eV": -5.6, "upper_mark_eV": -0.9}, "Sb 5s": {"electrons_per_atom": 0.7, "centre_eV": -9.26, "lower_mark_eV": -11.5, "upper_mark_eV": -6.7}, "Sb 5p": {"electrons_per_atom": 1.0, "centre_eV": -5.73, "lower_mark_eV": -7.5, "upper_mark_eV": -3.7}, "O 2p": {"electrons_per_atom": 5.0, "centre_eV": -3.64, "lower_mark_eV": -6.9, "upper_mark_eV": -1.8}}, "states_at_the_fermi_level_per_eV_per_atom": 0.071, "mean_states_per_eV_per_atom_in_ranges_from_the_fermi_level": {"−1.5 to 0 eV": 0.13, "−0.3 to 0 eV": 0.14, "0 to 0.3 eV": 0.031, "0 to 1.5 eV": 0.095}, "shares_at_the_fermi_level_percent": {"O 2p": 45, "Mn 3d": 41, "Pb 6s": 5, "Sb 5s": 1, "Pb 6p": 1, "the rest": 7}, "states_at_the_fermi_level_per_eV_per_atom_of_its_element": {"Pb 6s": 0.02, "Pb 6p": 0.003, "Mn 3d": 0.35, "Sb 5s": 0.009, "Sb 5p": 0.003, "O 2p": 0.049}}, "ground_state": {"method": "r²SCAN", "program": "our DFT code", "energy_above_hull_meV_per_atom": 112, "magnetic_order": "antiferromagnetic", "kind_of_order_is_decided_in_this_method": false}, "notes_on_the_results": {"notes": ["Within 1.5 eV of the Fermi level the density of states, per eV and atom and averaged over about 0.1 eV, is highest (0.51) at −1.45 eV. Unaveraged, it is under 0.002, as in a gap or a very light band, from about −1.21 to −0.56 eV.", "The remaining notes are on the crystal's structure and ground state.", "The magnetic order is undecided, since the lowest states are too close to rank with confidence.", "The ground state's Fermi level lies about 0.7 eV above a gap of about 0.6 eV, with 2 electrons between them for every 24 atoms."]}, "run_times": {"this_property": ["Our DFT code, r²SCAN single point with density of states (24 atoms, 180 k-points, 10×10×10 k-mesh for the density of states, spin-polarised): 2.8 min on 16 vCPUs (Intel Xeon)."]}}